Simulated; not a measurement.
{"formula": "Sc2Nb2C3", "space_group": "C2/m", "property": "relaxed structure and formation energy", "method": {"name": "r²SCAN", "program": "dft", "known_error": "On alloys and other crystals with few anions or none in our tests, it missed measured formation enthalpies by 0.05 eV per atom and volumes by 1.5% on average. Its competing phases and elements may have used one too. Put on one zero, their energies agreed within 0.13 meV per atom in nine of ten, but about one magnetic run in fifty ended in another state."}, "notes": ["A learned potential took the relaxation's first steps, and DFT finished it. No distortion of lower symmetry was looked for, except any that an order of spins or orbitals brings, so the crystal may be unstable against one.", "The hull is built from a list of measured and predicted phases of these elements, in the same method. Most of those were relaxed by a learned potential and then loosely by DFT, which in a few left the potential's cell as it was.", "In our tests the cohesive energies of 22 transition metals missed by 0.4 eV per atom on average, and a compound carries its elements' errors in proportion.", "The states at the Fermi level are averaged over about 0.1 eV.", "A label such as C1 counts that element's sites, in the structure's order.", "The formation energy is relative to hcp Sc (ferromagnetic in r²SCAN, unlike the real metal; the moments lower that metal by about 40 meV per Sc atom), bcc Nb and graphite."], "values": {"formation_energy_eV_per_atom": -0.681, "energy_above_hull_meV_per_atom": 65, "cohesive_energy_eV_per_atom": 6.93, "band_gap_eV": 0.0, "states_at_fermi_level_per_eV_per_atom": 0.46, "unenhanced_sommerfeld_coefficient_mJ_per_K2_per_mol_of_atoms": 1.09, "density_g_per_cm3": 5.41, "volume_Å3_per_atom": 13.68, "magnetic_order": "none", "dimensions_of_bonding": 3, "is_polar": false, "nearest_neighbours_Å": {"Nb–C": 2.12, "Sc–C": 2.31}, "neighbours": {"Sc": "5 C (2 at 2.31, 1 at 2.32 and 2 at 2.40 Å), 7 Nb at 3.10 to 3.35 Å and 5 Sc (3 at 3.27 and 2 at 3.32 Å)", "Nb": "4 C (2 at 2.12, 1 at 2.16 and 1 at 2.23 Å), 4 Nb (2 at 3.06 and 2 at 3.27 Å) and 7 Sc at 3.10 to 3.35 Å", "C1": "2 Nb at 2.16 Å and 4 Sc at 2.31 Å", "C2": "3 Nb (2 at 2.12 and 1 at 2.23 Å) and 3 Sc (1 at 2.32 and 2 at 2.40 Å)"}, "lowest_mixture_of_other_formulas": [{"formula": "Sc2Nb4C5", "space_group": "P-1", "share_of_atoms": 0.524, "formation_energy_eV_per_atom": -0.774, "structure_is_from": "our own calculations"}, {"formula": "Sc2NbC2", "space_group": "P-3m1", "share_of_atoms": 0.476, "formation_energy_eV_per_atom": -0.716, "structure_is_from": "our own calculations"}], "energy_above_that_mixture_meV_per_atom": 65}, "structure": {"cell": {"a": 10.829, "b": 3.272, "c": 5.554, "beta": 103.31}, "sites": [["Sc", "4i", 0.3809, 0, 0.1358], ["Nb", "4i", 0.1397, 0, 0.3481], ["C", "2a", 0, 0, 0], ["C", "4i", 0.2531, 0, 0.7382]], "relaxed_in": "r²SCAN", "before_relaxation": {"source": "a calculated one, made by putting other elements into a structure from the Materials Project or the Crystallography Open Database and relaxing it with the learned potential PET-OMat", "space_group": "C2/m", "cell": {"a": 10.868, "b": 3.279, "c": 5.59, "beta": 103.62}, "sites": [["Sc", "4i", 0.3812, 0, 0.1356], ["Nb", "4i", 0.1403, 0, 0.3474], ["C", "2a", 0, 0, 0], ["C", "4i", 0.2517, 0, 0.7405]]}}, "notes_on_the_results": {"notes": ["Through its 5 C, Sc shares edges with 5 Sc and 3 Nb, and corners with 2 Sc (Sc–C–Sc 180°) and 7 Nb. Through its 4 C, Nb shares edges with 3 Sc and 2 Nb, and corners with 7 Sc and 3 Nb (Nb–C–Nb 101 to 180°).", "Another structure of this formula, one built by analogy with a form of Nb₂V₂C₃, in space group C2/m too but with its atoms arranged differently, lies 62 meV per atom below the crystal. That structure has a formation energy of −0.743 eV per atom and 13.5 Å³ per atom, and is listed with 7 atoms in its primitive cell. On its own mesh of k-points, that structure's gap is zero in r²SCAN.", "No lower state came from starting with parallel or opposed spins."]}, "run_times": {"relaxation_and_ground_state": ["The learned potential PET-MAD, first guess at the structure, which DFT may not use (7 atoms): 11 s on 4 vCPUs (AMD EPYC).", "r²SCAN single point, 13 runs: from 5 s (7 atoms, 392 k-points, light settings) to 78 s (14 atoms, 240 k-points, spin-polarised, light settings) on 4 vCPUs, summing to 5.3 min.", "r²SCAN relaxation (7 atoms, 432 k-points, 5 steps): 15 s on 4 vCPUs (Intel Xeon 6975P-C).", "r²SCAN single point with band energies (7 atoms, 432 k-points, bands at 614 k-points): 16 s on 4 vCPUs (Intel Xeon 6975P-C).", "Together these used 24 vCPU-minutes."]}}